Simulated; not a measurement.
{"formula": "In2Bi", "space_group": "I4/mmm", "property": "relaxed structure and formation energy", "method": {"name": "r²SCAN+rVV10", "program": "dft"}, "notes": ["A learned potential took the relaxation's first steps, and DFT finished it. No distortion of lower symmetry was looked for, except any that an order of spins or orbitals brings, so the crystal may be unstable against one.", "The values with spin–orbit coupling rest on a further run, with no atom moved. All the others leave it out.", "The hull is built from a list of measured and predicted phases of these elements, in the same method. Most of those were relaxed by a learned potential and then loosely by DFT, which in a few left the potential's cell as it was.", "Without spin–orbit coupling, which lowers free atoms of Tl, Pb, Bi and Po, the cohesive energy is too high.", "The states at the Fermi level are averaged over about 0.1 eV.", "The formation energy is relative to fcc In and rhombohedral Bi."], "structure": {"cell": {"a": 4.123, "c": 9.899}, "sites": [["In", "4e", 0, 0, 0.3353], ["Bi", "2a", 0, 0, 0]], "relaxed_in": "r²SCAN+rVV10", "before_relaxation": {"source": "a calculated one from the Alexandria database", "space_group": "I4/mmm", "cell": {"a": 4.159, "c": 10.112}, "sites": [["In", "4e", 0, 0, 0.3349], ["Bi", "2a", 0, 0, 0]]}}, "values": {"formation_energy_eV_per_atom": 0.058, "energy_above_hull_meV_per_atom": 85, "cohesive_energy_eV_per_atom": 2.56, "band_gap_eV": 0.0, "states_at_fermi_level_per_eV_per_atom": 0.49, "unenhanced_sommerfeld_coefficient_mJ_per_K2_per_mol_of_atoms": 1.15, "density_g_per_cm3": 8.66, "volume_Å3_per_atom": 28.04, "magnetic_order": "none", "formation_energy_with_spin_orbit_eV_per_atom": 0.055, "band_gap_with_spin_orbit_eV": 0.0, "states_at_fermi_level_with_spin_orbit_per_eV_per_atom": 0.49, "dimensions_of_bonding": 3, "is_polar": false, "nearest_neighbours_Å": {"In–In": 3.26, "In–Bi": 3.32}, "neighbours": {"In": "5 In (1 at 3.26 and 4 at 3.37 Å) and 5 Bi (1 at 3.32 and 4 at 3.34 Å)", "Bi": "10 In (2 at 3.32 and 8 at 3.34 Å)"}, "lowest_mixture_of_other_formulas": [{"formula": "InBi", "space_group": "F-43m", "share_of_atoms": 0.667, "formation_energy_eV_per_atom": -0.04, "structure_is_from": "the Materials Project"}, {"formula": "In", "share_of_atoms": 0.333}], "energy_above_that_mixture_meV_per_atom": 85}, "measured": ["Measured on In2Bi (P63/mmc): Sommerfeld coefficient 3.54 mJ/(K² mol of atoms) (at a low temperature, by relaxation calorimetry, on a polycrystal)."], "notes_on_the_results": {"notes": ["Another structure of this formula, one from the Materials Project in space group P6_3/mmc, lies 36 meV per atom below the crystal. That structure has a formation energy of 0.022 eV per atom and 28.4 Å³ per atom, and is listed with 6 atoms in its primitive cell. On its own mesh of k-points, that structure's gap is zero in r²SCAN+rVV10. The Materials Project or the COD lists a sample in that space group.", "The InBi in the mixture lies 13 meV per atom below a measured form, which is in space group P4/nmm (COD 9008957).", "No lower state came from starting with parallel or opposed spins."], "on_the_method": {"known_error": "On compounds with a large volume per atom in our tests, it missed measured formation enthalpies by 0.06 eV per atom and volumes by 1.7% on average. Its competing phases and elements may have used any of our builds. Put on one zero, their energies agreed within 0.13 meV per atom in nine of ten, but about one magnetic run in fifty ended in another state."}}, "run_times": {"relaxation_and_ground_state": ["The learned potential PET-MAD, first guess at the structure, which DFT may not use (3 atoms): 12 s on 4 vCPUs (Intel Xeon).", "r²SCAN+rVV10 single point, 9 runs: from 5 s (3 atoms, 400 k-points, light settings) to 15 s (6 atoms, 216 k-points, spin-polarised, light settings) on 4 vCPUs (Intel Xeon), summing to 70 s.", "r²SCAN+rVV10 single point (6 atoms, 256 k-points, spin-polarised, light settings): 7 s on 16 vCPUs (Intel Xeon).", "r²SCAN+rVV10 relaxation (3 atoms, 512 k-points, 9 steps): 30 s on 4 vCPUs (Intel Xeon).", "r²SCAN+rVV10 relaxation (3 atoms, 3,087 k-points, 5 steps): 6 s on 16 vCPUs (AMD EPYC).", "r²SCAN+rVV10 single point with band energies (3 atoms, 512 k-points, bands at 284 k-points): 18 s on 4 vCPUs (Intel Xeon).", "r²SCAN+rVV10 single point with density of states (3 atoms, 1,728 k-points): 19 s on 4 vCPUs (Intel Xeon).", "r²SCAN+rVV10+SOC single point with density of states (3 atoms, 1,728 k-points): 14 s on 16 vCPUs (Intel Xeon).", "Together these used 17 vCPU-minutes."]}}